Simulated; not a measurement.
{"formula": "Ag2CrO4", "space_group": "Fddd", "property": "Bader charges", "method": {"name": "r²SCAN, with Bader's analysis of the density", "program": "our DFT code", "known_error": "In our tests on over 100 crystals, our DFT code's and VASP's mean charges of an element differed by 0.01 e in the median, and by about 0.3 e at most, in perchlorates, where our DFT code's match a calculation with all the electrons."}, "notes": ["A Bader charge is not an oxidation state: in a salt it's usually smaller, and in an alloy it also counts how the atoms share the space.", "Our own script averages the atoms' charges, and gives any maximum of the density on a bond between two like atoms of a non-metal or metalloid to those atoms."], "structure": {"origin_choice": 2, "cell": {"a": 6.415, "b": 9.897, "c": 12.155}, "sites": [["Ag", "16f", 0.125, 0.471, 0.125], ["Cr", "8a", 0.125, 0.125, 0.125], ["O", "32h", 0.0244, 0.2761, 0.4517]], "relaxed_in": "r²SCAN", "starting_structure": "a calculated one from the Open Quantum Materials Database"}, "values": {"mean_charges_e": {"Ag": 0.8, "Cr": 2.16, "O": -0.94}, "mean_basin_volumes_Å3": {"Ag": 17.6, "Cr": 7.2, "O": 13.5}}, "ground_state": {"method": "r²SCAN", "program": "our DFT code", "energy_above_hull_meV_per_atom": 8, "magnetic_order": "none"}, "notes_on_the_results": {"notes": ["The remaining notes are on the crystal's structure and ground state.", "The crystal lies 8 meV per atom above another structure of this formula, one built by analogy with a form of Ag₂MoO₄, in space group Fd-3m.", "Another structure of this formula, a measured one (COD 1509782) in space group Pnma, lies 6 meV per atom below the crystal.", "At its size, the gap in r²SCAN is typically 20 to 40% too narrow, by our tests, and can be under half the real one."]}, "run_times": {"this_property": ["Our DFT code, r²SCAN single point with Bader charges (14 atoms, 180 k-points): 23 s on 4 vCPUs (AMD EPYC)."]}}